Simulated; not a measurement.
{"series": "recombinative desorption, as the site changes (reaction: H* + H* → H₂(g); crystal: Si; face: (001)-2×1; cover of the other sites: H; top layers: with its top layer of Ge)", "what_changes": "the site", "about": "These values are gathered from the members' own records, and the series may have further members that aren't given here. A pair of members is compared in the methods that have both. The methods disagree on it if two put it in opposite orders, each by more than any stated margin, and it's otherwise too close to tell if one is within that margin. Signs are counted likewise. A percentage is null where the mean size is within the margin. Agreement between methods doesn't show that they're right.", "quantities": [{"quantity": "the barrier from the lowest earlier minimum on the surface to the saddle, in eV", "methods_and_checks": [{"for": ["at neighbouring atoms of two dimers in one row (Ge–H and Ge–H)"], "about": "Plane-wave PAW DFT on slabs in the DFT code, with no zero-point terms. A learned potential proposed the structures, r²SCAN+rVV10 converged them, and any other method is a single point on those. This sort of step missed our check against measurements. Against 6 measured barriers to the desorption of H₂ from Si, Ge and diamond, and of HCl and HBr from Ge, with zero-point terms added and the lowest of our mechanisms for each, r²SCAN+rVV10 was off by 0.33 eV on average (15% of their mean size), and too high in 4. On the same structures the error was 0.34 eV (15%) in HSE06-D3(BJ), 0.43 eV (19%) in rev-vdW-DF2, 0.49 eV (21%) in RPBE. Of 8 differences over 0.3 eV between those cases, r²SCAN+rVV10 had the right sign in 8, and was off by 0.63 eV (39%) on average. Most of the references rest on desorption peaks with an assumed prefactor, and are uncertain by about 15%. The largest misses, on diamond, are each for one mechanism. RPBE has no dispersion term, so can put a state that dispersion binds, as it does a large adsorbed molecule, far too high. The methods' agreement is therefore also counted without it."}, {"for": ["at the two atoms of one dimer (Ge–H and Ge–H)", "with both atoms from the first of two neighbouring top atoms that aren't dimerised (GeH–H and GeH–H)", "with one atom from each of two neighbouring top atoms that aren't dimerised (GeH–H and GeH–H)"], "about": "Plane-wave PAW DFT on slabs in the DFT code, with no zero-point terms. A learned potential proposed the structures, r²SCAN+rVV10 converged them, and any other method is a single point on those. This sort of step missed our check against measurements. Against 6 measured barriers to the desorption of H₂ from Si, Ge and diamond, and of HCl and HBr from Ge, with zero-point terms added and the lowest of our mechanisms for each, r²SCAN+rVV10 was off by 0.33 eV on average (15% of their mean size), and too high in 4. On the same structures the error was 0.34 eV (15%) in HSE06-D3(BJ), 0.43 eV (19%) in rev-vdW-DF2, 0.49 eV (21%) in RPBE. Of 8 differences over 0.3 eV between those cases, r²SCAN+rVV10 had the right sign in 8, and was off by 0.63 eV (39%) on average. Most of the references rest on desorption peaks with an assumed prefactor, and are uncertain by about 15%. The largest misses, on diamond, are each for one mechanism. RPBE has no dispersion term, so can put a state that dispersion binds, as it does a large adsorbed molecule, far too high. The methods' agreement is therefore also counted without it. A value “on a cluster” is a hybrid's on the slab, corrected to the named method on a cluster that is cut from it, and so isn't independent of that hybrid's."}], "members": [{"member": "at neighbouring atoms of two dimers in one row (Ge–H and Ge–H)", "r²SCAN+rVV10": 1.7, "HSE06-D3(BJ)": 1.73, "rev-vdW-DF2": 1.36, "RPBE": 1.41}, {"member": "at the two atoms of one dimer (Ge–H and Ge–H)", "r²SCAN+rVV10": 2.28, "CCSD(T) on a cluster": 2.55, "HSE06-D3(BJ)": 2.31, "rev-vdW-DF2": 2.05, "RPBE": 2.09, "ωB97M-V": 2.61}, {"member": "with both atoms from the first of two neighbouring top atoms that aren't dimerised (GeH–H and GeH–H)", "note": "Its own record lists a doubt.", "r²SCAN+rVV10": 1.67, "CCSD(T) on a cluster": 1.8, "HSE06-D3(BJ)": 1.73, "rev-vdW-DF2": 1.53, "RPBE": 1.59, "ωB97M-V": 1.8}, {"member": "with one atom from each of two neighbouring top atoms that aren't dimerised (GeH–H and GeH–H)", "r²SCAN+rVV10": 2.23, "CCSD(T) on a cluster": 2.38, "HSE06-D3(BJ)": 2.19, "rev-vdW-DF2": 1.93, "RPBE": 1.93, "ωB97M-V on a cluster": 2.25}], "agreement": {"margin": 0.03, "all methods but RPBE and CCSD(T) on a cluster and ωB97M-V on a cluster": {"on_each_member's_sign": {"agree": 4, "disagree": 0}, "on_each_pair's_order": {"agree": 5, "disagree": 0, "too_close_to_tell": 1}}, "all methods": {"on_each_member's_sign": {"agree": 4, "disagree": 0}, "on_each_pair's_order": {"agree": 5, "disagree": 0, "too_close_to_tell": 1}}, "HSE06-D3(BJ) against r²SCAN+rVV10": {"on_each_member's_sign": {"agree": 4, "disagree": 0}, "on_each_pair's_order": {"agree": 5, "disagree": 0, "too_close_to_tell": 1}, "mean_difference": 0.02, "mean_absolute_difference_as_percent_of_the_mean_size": 2.0, "mean_absolute_difference_in_changes_between_members_as_percent_of_their_mean_size": 12.7}, "rev-vdW-DF2 against r²SCAN+rVV10": {"on_each_member's_sign": {"agree": 4, "disagree": 0}, "on_each_pair's_order": {"agree": 5, "disagree": 0, "too_close_to_tell": 1}, "mean_difference": -0.252, "mean_absolute_difference_as_percent_of_the_mean_size": 12.8, "mean_absolute_difference_in_changes_between_members_as_percent_of_their_mean_size": 28.4}, "ωB97M-V against r²SCAN+rVV10": {"on_each_member's_sign": {"agree": 2, "disagree": 0}, "on_each_pair's_order": {"agree": 1, "disagree": 0}, "mean_difference": 0.23, "mean_absolute_difference_as_percent_of_the_mean_size": 11.6, "mean_absolute_difference_in_changes_between_members_as_percent_of_their_mean_size": 32.8}, "RPBE against r²SCAN+rVV10": {"on_each_member's_sign": {"agree": 4, "disagree": 0}, "on_each_pair's_order": {"agree": 5, "disagree": 0, "too_close_to_tell": 1}, "mean_difference": -0.215, "mean_absolute_difference_as_percent_of_the_mean_size": 10.9, "mean_absolute_difference_in_changes_between_members_as_percent_of_their_mean_size": 32.2}, "CCSD(T) on a cluster against r²SCAN+rVV10": {"on_each_member's_sign": {"agree": 3, "disagree": 0}, "on_each_pair's_order": {"agree": 3, "disagree": 0}, "mean_difference": 0.183, "mean_absolute_difference_as_percent_of_the_mean_size": 8.9, "mean_absolute_difference_in_changes_between_members_as_percent_of_their_mean_size": 23.0}}}, {"quantity": "the largest rise on the whole way from the reactants to the products, any desorption included, in eV", "methods_and_checks": [{"for": ["at neighbouring atoms of two dimers in one row (Ge–H and Ge–H)"], "about": "Plane-wave PAW DFT on slabs in the DFT code, with no zero-point terms. A learned potential proposed the structures, r²SCAN+rVV10 converged them, and any other method is a single point on those. This sort of step missed our check against measurements. Against 6 measured barriers to the desorption of H₂ from Si, Ge and diamond, and of HCl and HBr from Ge, with zero-point terms added and the lowest of our mechanisms for each, r²SCAN+rVV10 was off by 0.33 eV on average (15% of their mean size), and too high in 4. On the same structures the error was 0.34 eV (15%) in HSE06-D3(BJ), 0.43 eV (19%) in rev-vdW-DF2, 0.49 eV (21%) in RPBE. Of 8 differences over 0.3 eV between those cases, r²SCAN+rVV10 had the right sign in 8, and was off by 0.63 eV (39%) on average. Most of the references rest on desorption peaks with an assumed prefactor, and are uncertain by about 15%. The largest misses, on diamond, are each for one mechanism. RPBE has no dispersion term, so can put a state that dispersion binds, as it does a large adsorbed molecule, far too high. The methods' agreement is therefore also counted without it."}, {"for": ["at the two atoms of one dimer (Ge–H and Ge–H)", "with both atoms from the first of two neighbouring top atoms that aren't dimerised (GeH–H and GeH–H)", "with one atom from each of two neighbouring top atoms that aren't dimerised (GeH–H and GeH–H)"], "about": "Plane-wave PAW DFT on slabs in the DFT code, with no zero-point terms. A learned potential proposed the structures, r²SCAN+rVV10 converged them, and any other method is a single point on those. This sort of step missed our check against measurements. Against 6 measured barriers to the desorption of H₂ from Si, Ge and diamond, and of HCl and HBr from Ge, with zero-point terms added and the lowest of our mechanisms for each, r²SCAN+rVV10 was off by 0.33 eV on average (15% of their mean size), and too high in 4. On the same structures the error was 0.34 eV (15%) in HSE06-D3(BJ), 0.43 eV (19%) in rev-vdW-DF2, 0.49 eV (21%) in RPBE. Of 8 differences over 0.3 eV between those cases, r²SCAN+rVV10 had the right sign in 8, and was off by 0.63 eV (39%) on average. Most of the references rest on desorption peaks with an assumed prefactor, and are uncertain by about 15%. The largest misses, on diamond, are each for one mechanism. RPBE has no dispersion term, so can put a state that dispersion binds, as it does a large adsorbed molecule, far too high. The methods' agreement is therefore also counted without it. A value “on a cluster” is a hybrid's on the slab, corrected to the named method on a cluster that is cut from it, and so isn't independent of that hybrid's."}], "members": [{"member": "at neighbouring atoms of two dimers in one row (Ge–H and Ge–H)", "r²SCAN+rVV10": 1.73, "HSE06-D3(BJ)": 1.78, "rev-vdW-DF2": 1.53, "RPBE": 1.41}, {"member": "at the two atoms of one dimer (Ge–H and Ge–H)", "r²SCAN+rVV10": 2.28, "CCSD(T) on a cluster": 2.55, "HSE06-D3(BJ)": 2.31, "rev-vdW-DF2": 2.05, "RPBE": 2.09, "ωB97M-V": 2.61}, {"member": "with both atoms from the first of two neighbouring top atoms that aren't dimerised (GeH–H and GeH–H)", "note": "Its own record lists a doubt.", "r²SCAN+rVV10": 1.67, "CCSD(T) on a cluster": 1.8, "HSE06-D3(BJ)": 1.73, "rev-vdW-DF2": 1.53, "RPBE": 1.59, "ωB97M-V": 1.8}, {"member": "with one atom from each of two neighbouring top atoms that aren't dimerised (GeH–H and GeH–H)", "r²SCAN+rVV10": 2.23, "CCSD(T) on a cluster": 2.38, "HSE06-D3(BJ)": 2.19, "rev-vdW-DF2": 1.93, "RPBE": 1.93, "ωB97M-V on a cluster": 2.25}], "agreement": {"margin": 0.03, "all methods but RPBE and CCSD(T) on a cluster and ωB97M-V on a cluster": {"on_each_member's_sign": {"agree": 4, "disagree": 0}, "on_each_pair's_order": {"agree": 5, "disagree": 0, "too_close_to_tell": 1}}, "all methods": {"on_each_member's_sign": {"agree": 4, "disagree": 0}, "on_each_pair's_order": {"agree": 5, "disagree": 1}}, "HSE06-D3(BJ) against r²SCAN+rVV10": {"on_each_member's_sign": {"agree": 4, "disagree": 0}, "on_each_pair's_order": {"agree": 6, "disagree": 0}, "mean_difference": 0.025, "mean_absolute_difference_as_percent_of_the_mean_size": 2.3, "mean_absolute_difference_in_changes_between_members_as_percent_of_their_mean_size": 13.7}, "rev-vdW-DF2 against r²SCAN+rVV10": {"on_each_member's_sign": {"agree": 4, "disagree": 0}, "on_each_pair's_order": {"agree": 5, "disagree": 0, "too_close_to_tell": 1}, "mean_difference": -0.217, "mean_absolute_difference_as_percent_of_the_mean_size": 11.0, "mean_absolute_difference_in_changes_between_members_as_percent_of_their_mean_size": 21.9}, "ωB97M-V against r²SCAN+rVV10": {"on_each_member's_sign": {"agree": 2, "disagree": 0}, "on_each_pair's_order": {"agree": 1, "disagree": 0}, "mean_difference": 0.23, "mean_absolute_difference_as_percent_of_the_mean_size": 11.6, "mean_absolute_difference_in_changes_between_members_as_percent_of_their_mean_size": 32.8}, "RPBE against r²SCAN+rVV10": {"on_each_member's_sign": {"agree": 4, "disagree": 0}, "on_each_pair's_order": {"agree": 5, "disagree": 1}, "mean_difference": -0.222, "mean_absolute_difference_as_percent_of_the_mean_size": 11.3, "mean_absolute_difference_in_changes_between_members_as_percent_of_their_mean_size": 35.6}, "CCSD(T) on a cluster against r²SCAN+rVV10": {"on_each_member's_sign": {"agree": 3, "disagree": 0}, "on_each_pair's_order": {"agree": 3, "disagree": 0}, "mean_difference": 0.183, "mean_absolute_difference_as_percent_of_the_mean_size": 8.9, "mean_absolute_difference_in_changes_between_members_as_percent_of_their_mean_size": 23.0}}}, {"quantity": "the reaction energy, in eV", "methods_and_checks": [{"for": ["at neighbouring atoms of two dimers in one row (Ge–H and Ge–H)"], "about": "Plane-wave PAW DFT on slabs in the DFT code, with no zero-point terms. A learned potential proposed the structures, r²SCAN+rVV10 converged them, and any other method is a single point on those. This sort of step missed our check against measurements. Against 6 measured barriers to the desorption of H₂ from Si, Ge and diamond, and of HCl and HBr from Ge, with zero-point terms added and the lowest of our mechanisms for each, r²SCAN+rVV10 was off by 0.33 eV on average (15% of their mean size), and too high in 4. On the same structures the error was 0.34 eV (15%) in HSE06-D3(BJ), 0.43 eV (19%) in rev-vdW-DF2, 0.49 eV (21%) in RPBE. Of 8 differences over 0.3 eV between those cases, r²SCAN+rVV10 had the right sign in 8, and was off by 0.63 eV (39%) on average. Most of the references rest on desorption peaks with an assumed prefactor, and are uncertain by about 15%. The largest misses, on diamond, are each for one mechanism. RPBE has no dispersion term, so can put a state that dispersion binds, as it does a large adsorbed molecule, far too high. The methods' agreement is therefore also counted without it."}, {"for": ["at the two atoms of one dimer (Ge–H and Ge–H)", "with both atoms from the first of two neighbouring top atoms that aren't dimerised (GeH–H and GeH–H)", "with one atom from each of two neighbouring top atoms that aren't dimerised (GeH–H and GeH–H)"], "about": "Plane-wave PAW DFT on slabs in the DFT code, with no zero-point terms. A learned potential proposed the structures, r²SCAN+rVV10 converged them, and any other method is a single point on those. This sort of step missed our check against measurements. Against 6 measured barriers to the desorption of H₂ from Si, Ge and diamond, and of HCl and HBr from Ge, with zero-point terms added and the lowest of our mechanisms for each, r²SCAN+rVV10 was off by 0.33 eV on average (15% of their mean size), and too high in 4. On the same structures the error was 0.34 eV (15%) in HSE06-D3(BJ), 0.43 eV (19%) in rev-vdW-DF2, 0.49 eV (21%) in RPBE. Of 8 differences over 0.3 eV between those cases, r²SCAN+rVV10 had the right sign in 8, and was off by 0.63 eV (39%) on average. Most of the references rest on desorption peaks with an assumed prefactor, and are uncertain by about 15%. The largest misses, on diamond, are each for one mechanism. RPBE has no dispersion term, so can put a state that dispersion binds, as it does a large adsorbed molecule, far too high. The methods' agreement is therefore also counted without it. A value “on a cluster” is a hybrid's on the slab, corrected to the named method on a cluster that is cut from it, and so isn't independent of that hybrid's."}], "members": [{"member": "at neighbouring atoms of two dimers in one row (Ge–H and Ge–H)", "r²SCAN+rVV10": 1.73, "HSE06-D3(BJ)": 1.78, "rev-vdW-DF2": 1.53, "RPBE": 1.39}, {"member": "at the two atoms of one dimer (Ge–H and Ge–H)", "r²SCAN+rVV10": 1.53, "CCSD(T) on a cluster": 1.6, "HSE06-D3(BJ)": 1.53, "rev-vdW-DF2": 1.15, "RPBE": 1.01, "ωB97M-V": 1.68}, {"member": "with both atoms from the first of two neighbouring top atoms that aren't dimerised (GeH–H and GeH–H)", "note": "Its own record lists a doubt.", "r²SCAN+rVV10": 0.94, "CCSD(T) on a cluster": 1.15, "HSE06-D3(BJ)": 0.97, "rev-vdW-DF2": 0.65, "RPBE": 0.47, "ωB97M-V": 1.11}, {"member": "with one atom from each of two neighbouring top atoms that aren't dimerised (GeH–H and GeH–H)", "r²SCAN+rVV10": -0.06, "CCSD(T) on a cluster": -0.04, "HSE06-D3(BJ)": -0.02, "rev-vdW-DF2": -0.13, "RPBE": -0.36, "ωB97M-V on a cluster": 0.01}], "agreement": {"margin": 0.03, "all methods but RPBE and CCSD(T) on a cluster and ωB97M-V on a cluster": {"on_each_member's_sign": {"agree": 3, "disagree": 0, "too_close_to_tell": 1}, "on_each_pair's_order": {"agree": 6, "disagree": 0}}, "all methods": {"on_each_member's_sign": {"agree": 3, "disagree": 0, "too_close_to_tell": 1}, "on_each_pair's_order": {"agree": 6, "disagree": 0}}, "HSE06-D3(BJ) against r²SCAN+rVV10": {"on_each_member's_sign": {"agree": 3, "disagree": 0, "too_close_to_tell": 1}, "on_each_pair's_order": {"agree": 6, "disagree": 0}, "mean_difference": 0.03, "mean_absolute_difference_as_percent_of_the_mean_size": 2.8, "mean_absolute_difference_in_changes_between_members_as_percent_of_their_mean_size": 2.7}, "rev-vdW-DF2 against r²SCAN+rVV10": {"on_each_member's_sign": {"agree": 4, "disagree": 0}, "on_each_pair's_order": {"agree": 6, "disagree": 0}, "mean_difference": -0.235, "mean_absolute_difference_as_percent_of_the_mean_size": 22.1, "mean_absolute_difference_in_changes_between_members_as_percent_of_their_mean_size": 17.1}, "ωB97M-V against r²SCAN+rVV10": {"on_each_member's_sign": {"agree": 2, "disagree": 0}, "on_each_pair's_order": {"agree": 1, "disagree": 0}, "mean_difference": 0.16, "mean_absolute_difference_as_percent_of_the_mean_size": 13.0, "mean_absolute_difference_in_changes_between_members_as_percent_of_their_mean_size": 3.4}, "RPBE against r²SCAN+rVV10": {"on_each_member's_sign": {"agree": 4, "disagree": 0}, "on_each_pair's_order": {"agree": 6, "disagree": 0}, "mean_difference": -0.408, "mean_absolute_difference_as_percent_of_the_mean_size": 38.3, "mean_absolute_difference_in_changes_between_members_as_percent_of_their_mean_size": 13.3}, "CCSD(T) on a cluster against r²SCAN+rVV10": {"on_each_member's_sign": {"agree": 3, "disagree": 0}, "on_each_pair's_order": {"agree": 3, "disagree": 0}, "mean_difference": 0.1, "mean_absolute_difference_as_percent_of_the_mean_size": 11.9, "mean_absolute_difference_in_changes_between_members_as_percent_of_their_mean_size": 11.9}}}]}